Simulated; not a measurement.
{"formula": "C16H12CdN6O4", "space_group": "C2/c", "property": "band gap under pressure", "method": {"name": "r²SCAN+rVV10, from cells of slightly less and more volume with the shape and atoms relaxed, at 0 K", "program": "dft", "known_error": "In our tests of r²SCAN on nine mostly stiff crystals without moments, the gap's dE/d ln V was on average 1.0 eV from the measured one and its dE/dP 7 meV per GPa, though a soft crystal's error per GPa can be many times that."}, "notes": ["The remaining notes are on the crystal's structure and ground state.", "The gap in r²SCAN+rVV10 is typically 20 to 30% too narrow, by our tests."], "caution": "Some of these results are doubtful; see the notes after them.", "values": {"gap_slope_with_pressure_meV_per_GPa": null, "gap_slope_with_log_volume_eV": null, "least_direct_gap_slope_with_log_volume_eV": null, "hydrostatic_bulk_modulus_GPa": null}, "structure": {"cell": {"a": 24.046, "b": 9.487, "c": 6.908, "beta": 102.77}, "sites": [["Cd", "4e", 0, 0.0771, 0.25], ["C", "8f", 0.0493, 0.3313, 0.971], ["C", "8f", 0.0923, 0.3131, 0.1614], ["C", "8f", 0.0969, 0.1285, 0.6268], ["C", "8f", 0.1138, 0.2173, 0.4773], ["C", "8f", 0.1458, 0.3788, 0.1948], ["C", "8f", 0.1664, 0.2854, 0.5231], ["C", "8f", 0.183, 0.3659, 0.3764], ["C", "8f", 0.2015, 0.2738, 0.7229], ["O", "8f", 0.0471, 0.0696, 0.5832], ["O", "8f", 0.2464, 0.3425, 0.7814], ["N", "8f", 0.0773, 0.2329, 0.3003], ["N", "8f", 0.1308, 0.1113, 0.802], ["N", "8f", 0.1812, 0.1833, 0.842], ["H", "8f", 0.0392, 0.2295, 0.898], ["H", "8f", 0.0096, 0.3732, 0.9999], ["H", "8f", 0.065, 0.402, 0.8706], ["H", "8f", 0.1573, 0.4389, 0.0767], ["H", "8f", 0.2055, 0.1694, 0.9838], ["H", "8f", 0.224, 0.4189, 0.4076]], "relaxed_in": "r²SCAN+rVV10", "starting_structure": "a measured one from the Crystallography Open Database"}, "ground_state": {"method": "r²SCAN+rVV10", "program": "dft", "energy_above_hull_meV_per_atom": 205, "band_gap_eV": 2.29, "magnetic_order": "none"}, "notes_on_the_results": {"notes": ["Under pressure the structure rearranges, with atoms moving by up to 0.17 Å, so the numbers that follow may be far off, and don't count as results. With 2% less and more volume (steps of 0.02 in ln V), and the shape and atoms relaxed, the pressure changes by +0.29 and −0.21 GPa, which is a bulk modulus of 12.4 GPa. Each 1% of volume changes a by −1.21%, b by 2.20% and c by −0.25%, and the angles too. The r²SCAN+rVV10 gap changes by 0 meV when squeezed and by −44 meV when stretched. Those make no single slope. The squeezed side alone gives a dE/d ln V of −0.01 eV and the stretched side −2.22, and neither counts as a result. The least direct gap changes by +6 meV when squeezed and by −45 meV when stretched. Those make no single slope. The squeezed side alone gives a dE/d ln V of −0.29 eV and the stretched side −2.23, and neither counts as a result.", "Its elastic constants didn't settle whether the structure is mechanically stable, and these results are for it with its symmetry kept."]}, "run_times": {"this_property": ["r²SCAN+rVV10 relaxation in a fixed cell, 9 runs (78 atoms, 60 k-points): from 41 s (1 step) to 3.5 min (8 steps) on 16 vCPUs, summing to 15 min.", "r²SCAN+rVV10 single point with band energies, 3 runs (78 atoms, 15 k-points): from 13 s (bands at 28 k-points) to 20 s (bands at 27 k-points) on 16 vCPUs, summing to 47 s.", "Together these used 4.2 vCPU-hours."]}}